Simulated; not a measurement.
{"formula": "IrCuSn4", "space_group": "I4/mcm", "property": "orbital make-up of the electronic states", "method": {"name": "r²SCAN, with Löwdin's projections of the states", "program": "our DFT code", "known_error": "In our tests on 61 crystals, our DFT code and VASP agreed within 0.05 eV on a centre and 1 point on a share nine times in ten, but another choice of orbitals often changes a share by 10 to 60% of itself, and typically moves a centre by 0.1 eV, or by 0.3 for an early metal's d and 0.7 for a metal's p."}, "notes": ["Our DFT code projects the states on free atoms' orbitals, made orthogonal by Löwdin's method, and our own script averages over energy, so counts and shares are approximate.", "A shell's centre is the mean energy of the middle 80% of its filled states, over all its element's atoms, and its marks are the means around their 10% and 90% points. Its count includes its share of the bonds, so a formally empty shell has one too.", "Energies are from the Fermi level, and states are counted down to −12 eV, or −17 for Sn 5s and Sn 5p. A shell may have gaps between its marks, so its centre is a mean and needn't be a level. Weight in a distant band can pull a mark far out, and the centre too.", "Densities of states are of both spins, and are converged to about 5%, except beside narrow peaks and in dips. Those at the Fermi level are averaged over about 0.1 eV, so beside a steep edge they take in its tail.", "The rest of the states lies in shells that aren't named, such as most elements' outer s, or in no orbital, as between the atoms. Most metals' empty p shells aren't projected on, so their neighbours' counts and shares take in part of that weight.", "These states are calculated without spin–orbit coupling, which would split Ir 5d and Sn 5p.", "The remaining notes are on the crystal's structure and ground state.", "r²SCAN puts grey tin, the reference for Sn, about 0.1 eV per atom too far below white tin, the metal (against the real difference in Mehl et al., arXiv:2010.07168). So a metal's formation energy can be about 0.1 eV too high for each Sn atom, as our fit to measured intermetallics also finds, with a wide scatter. That changes its energy above the hull only where elemental Sn is a competing phase."], "structure": {"cell": {"a": 6.617, "c": 11.175}, "sites": [["Ir", "4a", 0, 0, 0.25], ["Cu", "4c", 0, 0, 0], ["Sn", "16l", 0.1575, 0.6575, 0.1326]], "relaxed_in": "r²SCAN", "starting_structure": "a calculated one from the Alexandria database"}, "values": {"filled_shells": {"Ir 5d": {"electrons_per_atom": 8.2, "centre_eV": -3.55, "lower_mark_eV": -5.8, "upper_mark_eV": -1.8}, "Cu 3d": {"electrons_per_atom": 9.8, "centre_eV": -3.32, "lower_mark_eV": -4.3, "upper_mark_eV": -2.3}, "Sn 5s": {"electrons_per_atom": 1.5, "centre_eV": -7.76, "lower_mark_eV": -11.1, "upper_mark_eV": -2.5}, "Sn 5p": {"electrons_per_atom": 2.6, "centre_eV": -4.22, "lower_mark_eV": -9.1, "upper_mark_eV": -1.2}}, "states_at_the_fermi_level_per_eV_per_atom": 0.2, "mean_states_per_eV_per_atom_in_ranges_from_the_fermi_level": {"−1.5 to 0 eV": 0.31, "−0.3 to 0 eV": 0.14, "0 to 0.3 eV": 0.3, "0 to 1.5 eV": 0.44}, "shares_at_the_fermi_level_percent": {"Sn 5p": 39, "Ir 5d": 27, "Sn 5s": 26, "Cu 3d": 2, "the rest": 5}, "states_at_the_fermi_level_per_eV_per_atom_of_its_element": {"Ir 5d": 0.32, "Cu 3d": 0.029, "Sn 5s": 0.077, "Sn 5p": 0.12}}, "ground_state": {"method": "r²SCAN", "program": "our DFT code", "energy_above_hull_meV_per_atom": 85, "magnetic_order": "none"}, "notes_on_the_results": {"notes": ["Within 1.5 eV of the Fermi level the density of states, per eV and atom and averaged over about 0.1 eV, is highest (0.56) at +1.05 eV. Within 1.5 eV of the Fermi level it is lowest (0.13) at −0.20 eV."]}, "run_times": {"this_property": ["Our DFT code, r²SCAN single point with density of states (12 atoms, 7×7×7 k-mesh, 12×12×12 k-mesh for the density of states): 66 s on 16 vCPUs (Intel Xeon)."]}}